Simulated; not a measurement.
{"molecule": "SiH(NH2)3", "what": "How triaminosilane ionises, takes up an electron and breaks into ions, in the gas", "formula": "H7N3Si", "ligands": {"NH2": "amido"}, "about": "Each species is calculated as one molecule in vacuum, in its lowest form found. Molecules are chosen to fill series, and some have never been made.", "series": ["The ions of MH(NH2)3, in the gas", "The ions of Si(NH2)3X, in the gas", "The ions of SiHX3, in the gas", "The ions of SiH₄₋ₙ(NH2)ₙ, in the gas", "The ions of SiH(NH2)ₙ, in the gas", "Ions by the loss of H from MH(NH2)3, in the gas", "Ions by the loss of X from Si(NH2)3X, in the gas", "Ions by the loss of H from SiHX3, in the gas", "Ions by the loss of H from SiH₄₋ₙ(NH2)ₙ, in the gas", "Ions by the loss of H from SiH(NH2)ₙ, in the gas", "Ions by the loss of NH2 from MH(NH2)3, in the gas", "Ions by the loss of NH2 from Si(NH2)3X, in the gas", "Ions by the loss of X from SiHX3, in the gas", "Ions by the loss of NH2 from SiH₄₋ₙ(NH2)ₙ, in the gas", "Ions by the loss of NH2 from SiH(NH2)ₙ, in the gas"], "method": {"program": "PySCF 2.15.1, with density fitting. Our own code converges most of its orbitals, by direct minimisation, moves the atoms, and does some of its sums in a faster order.", "structures": "Relaxed in ωB97X-D3(BJ) and def2-TZVP (def2-SVP on C and H past 12 atoms), with core potentials beyond Kr, and with diffuse s and p functions for an anion. Differences of its forces gave the harmonic vibrations. Hirshfeld's charges and spins rest on spherical, spin-restricted Hartree–Fock atoms in their ground configurations, with fractional fillings.", "search": "A neutral's shapes, conformers and spins were searched with the learned potential OrbMol-v2, and then with DFT. Each ion was relaxed in its likely spins, first in def2-SVP, from the neutral's structure, from forms that the potential proposed and, with up to 8 atoms, from stretched and bent ones. It's the lowest form that any start reached, even if its bonds changed. Other isomers weren't searched for, and may lie lower.", "energies": "Differences of single points on those structures, with all electrons and scalar relativity (X2C), in x2c-TZVPPall with diffuse s, p and d functions (on H, x2c-TZVPall with a diffuse s). Each electronic state is the lowest found in ωB97X-D3(BJ), and the other methods start from it. Open shells are unrestricted, and so is a singlet where that was found to lower it. The main method is ωB97M-V, whose VV10 term is added after convergence, and B2GP-PLYP is a double hybrid. Each species has the spin that is lowest in ωB97M-V, unless all three other functionals put another lower. PBE0, and r²SCAN more so, tend to spread a hole or an extra electron too widely, which makes such ions too stable. An anion counts only if it holds its electron, in ωB97M-V and at its own structure, since the energy of one that doesn't depends on the basis.", "CCSD(T)": "On BHandHLYP's determinant of the same state, in x2c-QZVPPall with diffuse s to f functions (on H, x2c-TZVPPall with diffuse s and p). The empty orbitals are cut to the natural ones with fillings over about 10⁻⁴, and MP2 adds the rest. The valence is correlated, with the outer core of groups 1 to 12 and the filled d shell of groups 13 and 14. It isn't extrapolated to a complete basis.", "shared_terms": "Every method's value includes the same spin–orbit shift, from two-component X2C with Boettger's screening, in a split-valence basis, with 30% exact and 70% non-collinear Slater exchange, whose spin part is scaled where a transition metal's spin would otherwise change. In tests that scaling itself lowered a state by up to 0.14 eV (2% of an ionisation energy), and which states had it isn't recorded. The shift can also miss much of a degenerate level's lowering, which matters most in small radicals of heavy metals. Adiabatic values and thresholds are for 0 K, with the same unscaled zero-point energies. Vertical ones have none. An affinity is positive where the anion lies below the neutral.", "neutrals_whose_search_was_refined_in_PBE0-D3(BJ)_in_dft": ["Si(NH2)3", "NH2"]}, "checks_against_measurements": ["On 58 measured vertical ionisation energies of main-group molecules (all closed-shell, and mostly halides, hydrides and organics), ωB97M-V is off by a mean of 0.14 eV (1.3%), which passes the limit of 3% that was set beforehand, as do its trends. It had no case like this one, so this counts as unchecked.", "On 34 measured adiabatic ionisation energies of main-group molecules (mostly small hydrides, halides and alkyls, and none of Ga, In, Sn or Zn), ωB97M-V is off by a mean of 0.16 eV (1.6%), which passes the limit of 3% that was set beforehand, as do its trends. It had no case like this one, so this counts as unchecked.", "On 16 measured thresholds of dissociative ionisation (of halomethanes, three hydrides and three carbonyls), ωB97M-V is off by a mean of 0.25 eV (2.1%), which passes the limit of 3% that was set beforehand, as do its trends. It had no case like this one, so this counts as unchecked.", "Vertical affinities and the other thresholds have no check of their own."], "check_of_the_search": "120 of these molecules, of up to 25 atoms, were drawn at random and calculated again from other starts, with twice the search. Of 63 main-group ones, 59 kept their ionisation energies and adiabatic affinity within 0.05 eV (about 0.5% of an ionisation energy), and in 1 a value changed by over 0.2 eV or only one search found the ion. Of 57 with a transition metal, 54 kept their ionisation energies and adiabatic affinity within 0.05 eV (about 0.5% of an ionisation energy), and in none a value changed by over 0.2 eV or only one search found the ion.", "check_in_a_second_code": "Psi4 1.11 repeated ωB97M-V's single points for 56 small molecules drawn at random, from its own first guess and with no search for the electronic state. Of 99 adiabatic ionisation energies and affinities, 88 agree within 0.02 eV (about 0.2% of an ionisation energy, or 1% of an affinity), and 9 differ by over 0.1 eV. In 8 of those Psi4's total energies are the higher, as they would be if it stopped in a higher state. The median difference is 0.3 meV. ", "ionisation": {"vertical_ionisation_energy": {"eV": {"ωB97M-V": 9.36, "PBE0-D3(BJ)": 8.99, "r²SCAN-D4": 8.73, "B2GP-PLYP-D3(BJ)": 9.26, "CCSD(T)": 9.41}, "agreement": "They agree on its sign, and span 0.68 eV (7% of ωB97M-V's).", "of_which_eV": {"spin–orbit": 0.0}}, "adiabatic_ionisation_energy": {"eV": {"ωB97M-V": 8.75, "PBE0-D3(BJ)": 8.49, "r²SCAN-D4": 8.33, "B2GP-PLYP-D3(BJ)": 8.7, "CCSD(T)": 8.86}, "agreement": "They agree on its sign, and span 0.53 eV (6% of ωB97M-V's).", "of_which_eV": {"zero-point": -0.03, "spin–orbit": 0.0}}, "the_ion's_relaxation_from_the_neutral's_structure_in_ωB97M-V_eV": -0.57, "the_orbital_that_is_emptied_in_ωB97M-V": {"percent_on": {"N 2p": 98}, "rms_radius_Å": 1.9, "without_that_electron_it_is_a": "doublet"}}, "attachment": {"notes": ["At the neutral's structure, SiH(NH2)3⁻ isn't bound in these calculations, so no vertical affinity is given.", "No form of SiH(NH2)3⁻ was found that holds its electron and lies less than 1 eV above SiH(NH2)3, in ωB97X-D3(BJ) and without zero-point energy."]}, "breaking": {"a_threshold_is": "The least energy that an electron has to bring, for two parts at rest in their lowest forms. An ion can appear later than that, since no barrier or rate of breaking is calculated, and attachment happens only at the molecule's resonances, which aren't calculated either. A negative threshold means that the step gives out energy. To break a bond into neutrals or an ion pair, an electron usually has to excite the molecule first, which can take several eV more than the energy given. Only the breaks that are listed were calculated, and another, such as one within a ligand or the loss of H2 or HX, may need less.", "breaks": [{"parts": [{"species": "Si(NH2)3", "name": "triamidosilicon", "spins": {"Si(NH2)3": "doublet", "Si(NH2)3⁺": "singlet", "Si(NH2)3⁻": "singlet"}, "in_ωB97M-V_eV": {"adiabatic ionisation energy": 5.23, "adiabatic electron affinity": 0.81}}, {"species": "H", "name": "hydrogen atom", "spins": {"H": "doublet", "H⁺": "singlet", "H⁻": "singlet"}, "in_ωB97M-V_eV": {"adiabatic ionisation energy": 13.45, "adiabatic electron affinity": 0.76}}], "thresholds": [{"bond dissociation energy at 0 K": "SiH(NH2)3 → Si(NH2)3 + H", "eV": {"ωB97M-V": 4.09, "PBE0-D3(BJ)": 3.83, "r²SCAN-D4": 3.82, "B2GP-PLYP-D3(BJ)": 3.97, "CCSD(T)": 4.08}, "agreement": "They agree on its sign, and span 0.27 eV (7% of ωB97M-V's).", "of_which_eV": {"zero-point": -0.27, "spin–orbit": 0.0}}, {"dissociative ionisation": "e⁻ + SiH(NH2)3 → Si(NH2)3⁺ + H + 2 e⁻", "eV": {"ωB97M-V": 9.31, "PBE0-D3(BJ)": 9.25, "r²SCAN-D4": 9.29, "B2GP-PLYP-D3(BJ)": 9.27, "CCSD(T)": 9.42}, "agreement": "They agree on its sign, and span 0.17 eV (2% of ωB97M-V's).", "of_which_eV": {"zero-point": -0.2, "spin–orbit": 0.0}, "dissociation_energy_of_SiH(NH2)3⁺_into_these_in_ωB97M-V_eV": 0.56}, {"dissociative ionisation": "e⁻ + SiH(NH2)3 → Si(NH2)3 + H⁺ + 2 e⁻", "eV": {"ωB97M-V": 17.54, "PBE0-D3(BJ)": 17.46, "r²SCAN-D4": 17.43, "B2GP-PLYP-D3(BJ)": 17.55, "CCSD(T)": 17.68}, "agreement": "They agree on its sign, and span 0.25 eV (1% of ωB97M-V's).", "of_which_eV": {"zero-point": -0.27, "spin–orbit": 0.0}, "dissociation_energy_of_SiH(NH2)3⁺_into_these_in_ωB97M-V_eV": 8.79}, {"dissociative attachment": "e⁻ + SiH(NH2)3 → Si(NH2)3⁻ + H", "eV": {"ωB97M-V": 3.28, "PBE0-D3(BJ)": 3.22, "r²SCAN-D4": 3.27, "B2GP-PLYP-D3(BJ)": 3.31, "CCSD(T)": 3.27}, "agreement": "They agree on its sign, and span 0.09 eV (3% of ωB97M-V's).", "of_which_eV": {"zero-point": -0.3, "spin–orbit": 0.0}}, {"dissociative attachment": "e⁻ + SiH(NH2)3 → Si(NH2)3 + H⁻", "eV": {"ωB97M-V": 3.33, "PBE0-D3(BJ)": 3.24, "r²SCAN-D4": 3.14, "B2GP-PLYP-D3(BJ)": 3.46, "CCSD(T)": 3.36}, "agreement": "They agree on its sign, and span 0.32 eV (10% of ωB97M-V's).", "of_which_eV": {"zero-point": -0.27, "spin–orbit": 0.0}}, {"ion pair": "e⁻ + SiH(NH2)3 → Si(NH2)3⁺ + H⁻ + e⁻", "eV": {"ωB97M-V": 8.55, "PBE0-D3(BJ)": 8.66, "r²SCAN-D4": 8.61, "B2GP-PLYP-D3(BJ)": 8.76, "CCSD(T)": 8.7}, "agreement": "They agree on its sign, and span 0.21 eV (2% of ωB97M-V's).", "of_which_eV": {"zero-point": -0.2, "spin–orbit": 0.0}}]}, {"parts": [{"species": "SiH(NH2)2", "name": "diamidohydridosilicon", "spins": {"SiH(NH2)2": "doublet", "SiH(NH2)2⁺": "singlet", "SiH(NH2)2⁻": "singlet"}, "in_ωB97M-V_eV": {"adiabatic ionisation energy": 5.73, "adiabatic electron affinity": 0.87}}, {"species": "NH2", "name": "amino radical", "spins": {"NH2": "doublet", "NH2⁺": "triplet", "NH2⁻": "singlet"}, "in_ωB97M-V_eV": {"adiabatic ionisation energy": 11.11, "adiabatic electron affinity": 0.67}}], "thresholds": [{"bond dissociation energy at 0 K": "SiH(NH2)3 → SiH(NH2)2 + NH2", "eV": {"ωB97M-V": 4.79, "PBE0-D3(BJ)": 4.53, "r²SCAN-D4": 4.42, "B2GP-PLYP-D3(BJ)": 4.68, "CCSD(T)": 4.75}, "agreement": "They agree on its sign, and span 0.37 eV (8% of ωB97M-V's).", "of_which_eV": {"zero-point": -0.26, "spin–orbit": 0.0}}, {"dissociative ionisation": "e⁻ + SiH(NH2)3 → SiH(NH2)2⁺ + NH2 + 2 e⁻", "eV": {"ωB97M-V": 10.52, "PBE0-D3(BJ)": 10.46, "r²SCAN-D4": 10.39, "B2GP-PLYP-D3(BJ)": 10.48, "CCSD(T)": 10.59}, "agreement": "They agree on its sign, and span 0.20 eV (2% of ωB97M-V's).", "of_which_eV": {"zero-point": -0.18, "spin–orbit": 0.0}, "dissociation_energy_of_SiH(NH2)3⁺_into_these_in_ωB97M-V_eV": 1.77}, {"dissociative ionisation": "e⁻ + SiH(NH2)3 → SiH(NH2)2 + NH2⁺ + 2 e⁻", "eV": {"ωB97M-V": 15.9, "PBE0-D3(BJ)": 15.62, "r²SCAN-D4": 15.51, "B2GP-PLYP-D3(BJ)": 15.76, "CCSD(T)": 15.88}, "agreement": "They agree on its sign, and span 0.39 eV (2% of ωB97M-V's).", "of_which_eV": {"zero-point": -0.32, "spin–orbit": 0.0}, "dissociation_energy_of_SiH(NH2)3⁺_into_these_in_ωB97M-V_eV": 7.15}, {"dissociative attachment": "e⁻ + SiH(NH2)3 → SiH(NH2)2⁻ + NH2", "eV": {"ωB97M-V": 3.92, "PBE0-D3(BJ)": 3.86, "r²SCAN-D4": 3.82, "B2GP-PLYP-D3(BJ)": 3.98, "CCSD(T)": 3.92}, "agreement": "They agree on its sign, and span 0.16 eV (4% of ωB97M-V's).", "of_which_eV": {"zero-point": -0.29, "spin–orbit": 0.0}}, {"dissociative attachment": "e⁻ + SiH(NH2)3 → SiH(NH2)2 + NH2⁻", "eV": {"ωB97M-V": 4.12, "PBE0-D3(BJ)": 3.99, "r²SCAN-D4": 3.89, "B2GP-PLYP-D3(BJ)": 4.03, "CCSD(T)": 4.03}, "agreement": "They agree on its sign, and span 0.23 eV (6% of ωB97M-V's).", "of_which_eV": {"zero-point": -0.27, "spin–orbit": 0.0}}, {"ion pair": "e⁻ + SiH(NH2)3 → SiH(NH2)2⁺ + NH2⁻ + e⁻", "eV": {"ωB97M-V": 9.85, "PBE0-D3(BJ)": 9.92, "r²SCAN-D4": 9.86, "B2GP-PLYP-D3(BJ)": 9.83, "CCSD(T)": 9.87}, "agreement": "They agree on its sign, and span 0.09 eV (1% of ωB97M-V's).", "of_which_eV": {"zero-point": -0.2, "spin–orbit": 0.0}}]}], "notes": ["In ωB97M-V the lowest dissociative ionisation here is e⁻ + SiH(NH2)3 → Si(NH2)3⁺ + H + 2 e⁻, at 9.31 eV. It's the lowest in the other methods too.", "In ωB97M-V the lowest dissociative attachment here is e⁻ + SiH(NH2)3 → Si(NH2)3⁻ + H, at 3.28 eV. Another is lower in r²SCAN-D4."]}, "structures": [{"species": "SiH(NH2)3", "spin": "singlet", "starts_relaxed": {"by the learned potential": 32, "by DFT": 1}, "in_ωB97X-D3(BJ)": {"parts": [{"part": "Si", "count": 1, "Hirshfeld_charge_e": 0.42}, {"part": "H", "count": 1, "distances_Å": {"Si–H": 1.488}, "Hirshfeld_charge_e": -0.09}, {"part": "NH2", "count": 3, "distances_Å": {"Si–N": 1.719}, "Hirshfeld_charge_e": -0.11}], "angles_degrees": {"H–Si–N": [104, 120], "N–Si–N": [104, 122]}, "zero_point_energy_eV": 2.405, "atoms_Å": "Si 0.000 0.000 0.000; H -1.369 -0.584 -0.026; N -0.228 1.549 0.710; H 0.550 2.167 0.879; H -1.083 2.060 0.559; N 1.216 -0.728 0.964; H 1.199 -0.626 1.966; H 1.643 -1.593 0.676; N 0.563 -0.204 -1.611; H 1.491 0.081 -1.881; H -0.079 -0.163 -2.386"}}, {"species": "SiH(NH2)3⁺", "spin": "doublet", "⟨S²⟩_in_ωB97M-V": 0.76, "starts_relaxed": {"by the learned potential": 32, "by DFT": 2}, "in_ωB97X-D3(BJ)": {"parts": [{"part": "Si", "count": 1, "Hirshfeld_charge_e": 0.56, "Hirshfeld_spin": 0.02}, {"part": "H", "count": 1, "distances_Å": {"Si–H": 1.463}, "Hirshfeld_charge_e": -0.03, "Hirshfeld_spin": 0.0}, {"part": "NH2", "count": 2, "distances_Å": {"Si–N": 1.754}, "Hirshfeld_charge_e": 0.21, "Hirshfeld_spin": 0.48}, {"part": "NH2", "count": 1, "distances_Å": {"Si–N": 1.666}, "Hirshfeld_charge_e": 0.03, "Hirshfeld_spin": 0.01}], "angles_degrees": {"H–Si–N": [110, 111, 115], "N–Si–N": [89, 114]}, "zero_point_energy_eV": 2.373, "atoms_Å": "Si 0.000 0.000 0.000; H -1.463 0.008 0.012; N 0.624 -1.311 0.985; H 1.594 -1.607 0.974; H 0.115 -1.704 1.770; N 0.616 1.152 1.177; H 0.105 1.419 2.013; H 1.587 1.447 1.214; N 0.702 0.110 -1.507; H 0.142 0.224 -2.339; H 1.688 0.080 -1.715"}}], "run_times": ["search over shapes, conformers and spins, with the learned potential OrbMol-v2, 2 runs (8 to 11 atoms): 20 to 34 s each on 4 vCPUs (AMD EPYC).", "ωB97X-D3(BJ) relaxations of a neutral species, with its vibrations, and its single points in four functionals and with spin–orbit coupling, and its ions at that structure, its Hartree–Fock orbitals and its dipole in small fields, in PySCF, 5 runs (1 to 11 atoms): 6 to 512 s each on 4 vCPUs (AMD EPYC).", "CCSD(T) in a quadruple-zeta basis, in PySCF, 5 runs (10 to 11 atoms): 56 to 367 s each on 8 vCPUs (AMD EPYC).", "search over the ions' shapes, conformers and spins, with the learned potential OrbMol-v2, 4 runs (3 to 11 atoms): 16 to 63 s each on 4 vCPUs (AMD EPYC).", "ωB97X-D3(BJ) relaxations of a cation, with its vibrations, and its single points in four functionals and with spin–orbit coupling, in PySCF, 5 runs (1 to 11 atoms): 4 to 706 s each on 4 vCPUs (AMD EPYC).", "ωB97X-D3(BJ) relaxations of an anion, in PySCF (11 atoms): 167 s on 4 vCPUs (AMD EPYC).", "ωB97X-D3(BJ) relaxations of an anion, with its vibrations, and its single points in four functionals and with spin–orbit coupling, in PySCF, 4 runs (1 to 10 atoms): 4 to 401 s each on 4 vCPUs (AMD EPYC).", "CCSD(T) in a quadruple-zeta basis, in PySCF, 9 runs (1 to 8 atoms): 4 to 153 s each on 4 vCPUs (AMD EPYC)."]}